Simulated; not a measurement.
{"formula": "CdTe", "space_group": "F-43m", "property": "the electronic and static permittivities, Born charges and optical vibrations at Γ", "method": {"name": "the dielectric response, starting from the crystal as relaxed in revPBE", "program": "our DFT code", "run_in": "revPBE", "as_run": ["Our DFT code calculated the response to a field and the vibrations at Γ by perturbation theory in revPBE, for the relaxed crystal. The k-mesh may be coarse for the vibrations. It wasn't refined further, since a small error in their forces would change the static permittivity by under 4%."], "by_quantity": ["birefringence: revPBE, of the electrons alone, at long wavelengths; in size", "refractive index: revPBE, of the electrons alone, at long wavelengths"], "in_general": "Perturbation theory gives the electronic permittivity and, except in most magnets, the Born charges. Where it can't take the ground state's functional, another stands in. Harmonic vibrations give the ions' part. Against measurements, r²SCAN's electronic permittivity was typically 5% off (HSE06's 2%), at worst 31% high or 66% low, and the top frequency 3%. Across 120 crystals, r²SCAN's static permittivity was typically 4% off below 20, and 21% above. Our DFT code gives the electrons' response and force constants. A repeat uses VASP. Our own scripts take slopes where runs give only forces or Berry phases, impose symmetry and sum rules, find the modes, and apply Gonze and Lee's formulas.", "caveats": ["In our tests r²SCAN's ε∞ was 7% above measurement in GaAs, but 29% in Cu₂O, whose band edge has d states."]}, "notes": ["Our DFT code calculated the response to a field and the vibrations at Γ by perturbation theory in revPBE, for the relaxed crystal. The k-mesh may be coarse for the vibrations. It wasn't refined further, since a small error in their forces would change the static permittivity by under 4%."], "caution": "Some of these results are doubtful; see the notes after them.", "structure": {"cell": {"a": 6.691}, "sites": [["Cd", "4a", 0, 0, 0], ["Te", "4c", 0.25, 0.25, 0.25]], "relaxed_in": "revPBE", "starting_structure": "a measured one from the Crystallography Open Database"}, "values": {"electronic_permittivity": 8.86, "static_permittivity": 12.9, "refractive_index": 2.977, "birefringence": 0, "lowest_optical_vibration_at_Γ_in_cm⁻¹": 123, "highest_vibration_at_Γ_without_the_longitudinal_shift_in_cm⁻¹": 123, "highest_vibration_at_Γ_with_the_longitudinal_shift_in_cm⁻¹": 149}, "notes_on_the_results": {"notes": ["Electronic permittivity ε∞, with the ions held: 8.86. Well below the gap and above the vibrations, the mean gives a refractive index of 2.977. In revPBE, whose gaps are usually too narrow, the least direct gap is only 0.60 eV, so the index and the figures that follow from it may be too large. In our tests r²SCAN's ε∞ was 7% above measurement in GaAs, but 29% in Cu₂O, whose band edge has d states.", "Born charges in e, as means over directions: Cd +2.36, Te −2.36.", "Static permittivity, with the ions free and the cell held: 12.9. The ions' part comes from the vibration at 123 cm⁻¹, whose kinetic energy is 53% Cd and 47% Te.", "Optical vibrations at Γ, without the longitudinal shift, in cm⁻¹: 123* (×3). Those marked * are infrared-active. With the field that a long polar wave brings, the highest frequency in any direction is 149 cm⁻¹."], "on_the_method": {"caveats": ["In revPBE, whose gaps are usually too narrow, the least direct gap is only 0.60 eV, so the index and the figures that follow from it may be too large."]}}, "run_times": {"this_calculation": ["Our DFT code, revPBE DFPT Γ-point phonons, permittivity and Born charges with their ground state (2 atoms, 8×8×8 k-mesh, 10×10×10 non-uniform k-mesh for the field's response in a reduced basis): 32 s on 4 vCPUs (Intel Xeon)."]}}